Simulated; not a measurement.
{"material": "amorphous Si₉₅Zr₅ oxynitride with 23% N", "nominal_atomic_percent": {"N": 14.77, "O": 49.44, "Si": 34.0, "Zr": 1.79}, "how_its_cells_were_made": "The learned potential PET-MAD-S 1.6 cooled 6 melts of about 97 atoms (starting temperature 3900 to 4500 K) at 85 to 99 K/ps, with its pressure corrected to DFT's, to 45% of their starting temperature, and then to 300 K in a few ps. VASP, in r²SCAN+rVV10 without spin, then relaxed each glass's atoms and volume at 0 K. Springs kept the hot anions from pairing. So fast a quench leaves more disorder than a real glass has, and the composition may really crystallise or unmix.", "cell": "Number 4 of 6. One cell's values scatter about the glass's.", "atoms_in_the_cell": {"N": 14, "O": 47, "Si": 32, "Zr": 2}, "structure": {"method": "A learned potential's quench, last relaxed in r²SCAN+rVV10 by our DFT code.", "cubic_cell_side_angstrom": 10.919, "positions_angstrom": {"N": [[3.13, 1.75, 2.83], [8.08, 9.67, 0.15], [5.68, 5.68, 6.68], [6.32, 8.66, 2.36], [4.54, 10.28, 4.13], [0.28, 1.6, 2.56], [0.02, 7.56, 0.81], [3.62, 4.91, 8.62], [0.28, 1.51, 7.39], [8.94, 1.31, 1.03], [9.58, 9.67, 2.44], [4.69, 7.41, 8.62], [5.68, 8.42, 6.19], [1.34, 4.21, 7.01]], "O": [[1.91, 2.97, 0.85], [1.74, 0.03, 4.26], [5.65, 0.27, 1.88], [3.72, 4.46, 2.14], [8.82, 9.0, 5.06], [5.19, 2.97, 3.78], [4.19, 0.11, 10.6], [3.06, 6.43, 6.45], [10.63, 7.46, 3.45], [3.9, 9.8, 7.03], [0.88, 2.4, 4.96], [2.34, 2.57, 8.96], [1.22, 5.71, 4.71], [9.77, 3.41, 6.0], [9.02, 3.07, 3.33], [9.12, 9.09, 7.71], [7.93, 3.4, 10.44], [8.81, 5.69, 9.56], [6.37, 7.77, 10.7], [3.36, 4.16, 5.17], [7.44, 4.0, 7.96], [5.46, 3.01, 6.46], [2.23, 9.03, 10.71], [4.12, 6.38, 0.26], [6.2, 5.37, 9.84], [6.67, 6.8, 4.34], [9.93, 0.4, 4.58], [0.16, 1.99, 10.07], [6.55, 1.14, 10.46], [8.66, 1.02, 9.22], [4.92, 2.51, 0.99], [7.97, 7.05, 6.6], [1.87, 0.1, 9.21], [6.06, 5.88, 1.93], [0.95, 4.59, 9.86], [10.64, 10.11, 10.85], [7.45, 4.15, 5.28], [0.31, 7.85, 9.27], [3.69, 1.51, 5.43], [10.34, 3.69, 1.0], [1.97, 0.3, 0.97], [7.37, 10.71, 3.81], [9.53, 5.41, 4.35], [10.49, 7.28, 6.07], [8.46, 7.36, 1.59], [6.14, 9.81, 8.53], [4.23, 6.97, 2.97]], "Si": [[4.2, 6.03, 7.59], [0.44, 1.06, 4.19], [8.93, 10.18, 3.97], [10.71, 6.44, 4.68], [5.09, 8.84, 7.83], [5.28, 1.01, 0.49], [9.37, 10.52, 0.94], [1.79, 1.65, 1.79], [6.01, 10.19, 3.05], [6.52, 6.94, 5.93], [8.06, 1.79, 10.52], [2.62, 10.6, 10.56], [7.57, 4.64, 9.44], [6.55, 4.2, 6.63], [0.62, 8.74, 10.64], [4.42, 2.95, 5.24], [5.3, 6.7, 10.09], [0.33, 2.84, 6.45], [4.6, 9.51, 5.6], [2.23, 5.14, 5.84], [9.16, 8.16, 6.4], [9.81, 2.46, 2.03], [9.92, 7.97, 2.11], [7.32, 8.38, 0.94], [0.62, 3.3, 10.86], [4.28, 2.96, 2.42], [4.4, 5.85, 1.76], [5.89, 7.12, 2.99], [1.1, 1.47, 8.78], [8.96, 3.95, 4.73], [3.24, 0.66, 4.13], [2.24, 4.1, 8.49]], "Zr": [[10.58, 6.25, 10.15], [8.02, 10.11, 9.03]]}}, "density": {"method": "The volume that VASP's r²SCAN+rVV10 gave after the learned potential's quench.", "known_error": "It was 4% from the measured density (root mean square) in 45 oxide glasses and dense films.", "g_per_cm3": 2.59}, "thermal_conductivity": {"method": "Calculated by the harmonic theory of Allen and Feldman, in r²SCAN+rVV10 without spin, by our plane-wave PAW DFT code. That relaxed the cell's atoms again at its volume, to 0.003 eV/Å, and found its force constants by perturbation theory, at 500 eV and Γ. They were interpolated to 4×4×4 wavevectors, with the long-ranged forces of the Born charges. A mode's diffusivity sums its couplings to the others by the heat flux, and we gave that sum's delta function a Gaussian's standard deviation of 1.7 meV, which is four spacings of the lower half of the modes. The modes have Bose–Einstein statistics, and the structure is frozen at every temperature. Anharmonicity, the long free paths of sound waves, any electrons' heat and a film's interfaces are left out.", "known_error": "It usually reads low, and it failed its check on films. For about 55 bulk oxide glasses at room temperature, it gave a median 0.8 of the measured value, and 0.65 to 1.1 for eight in ten. About a quarter of those were measured as diffusivities, which we multiplied by our own heat capacities. For 19 oxide and nitride films the median was 0.8 too, but that range was 0.5 to 1.6, and it predicted the changes between one laboratory's films no better than assuming none. In–Zn and In–Ga–Zn oxides read 0.45 to 0.75, and no oxide of Hf or Zr could be checked. Other temperatures are nearly unchecked, and the cold values can be much lower still, as Si₃N₄'s was at 100 K.", "at_300_k_w_per_m_k": 0.829, "along_x_y_and_z_at_300_k_w_per_m_k": [0.839, 0.766, 0.882], "by_temperature_w_per_m_k": {"100 K": 0.376, "150 K": 0.545, "200 K": 0.668, "250 K": 0.759, "300 K": 0.829, "400 K": 0.927, "500 K": 0.988, "600 K": 1.03}}, "dielectric_response": {"method": "Perturbation theory in r²SCAN+rVV10 by our DFT code, on a shifted 2×2×2 mesh, with the ions' part from the harmonic modes at Γ. One soft mode can dominate that part in a cell.", "known_error": "These weren't themselves checked against measurements. In 356 oxide cells both constants were a median 2% above those of a method in VASP, whose static constant erred by about 25% against measured oxides. That one was 1.6 to 1.8 times too high for five of nine films with much La or Zr, and only 0.4 to 0.6 of the four highest measured constants, those of Nb₂O₅, SrTa₂O₆, LaLuO₃ and a bismuth borate.", "electronic_dielectric_constant": 2.63, "static_dielectric_constant": 5.15, "mean_born_charges_e": {"N": -2.05, "O": -1.72, "Si": 3.18, "Zr": 3.94}}, "run_times": ["r²SCAN+rVV10 relaxation, perturbation theory with a field and Allen–Feldman sums in our DFT code (95 atoms): 365 s on 16 vCPUs (AMD EPYC)."]}